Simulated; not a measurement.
{"material": "amorphous SiO₂/largely crystalline HfO₂ with an oxide layer of 75% La and 25% Tl", "family": "dipole layers between amorphous silica and largely crystalline hafnia", "design": {"dopant": "Tl", "codopant": "La", "share": 75}, "added_cations_1e14_per_cm2": {"La": 5.44, "Tl": 1.81}, "method": "Learned potentials made this structure. NEP89 quenched the two films, and PET-MAD relaxed them, and then, with every mass set to 25 u, melted the middle of the stack at 5000 K, held it at 3200 K for 4.5 ps, cooled it to 1400 K in 9 ps and then to 100 K, and relaxed it. r²SCAN at 500 eV (PAW, Γ point, dipole correction) then relaxed it for up to 12 steps, towards 0.12 eV/Å. Atoms tagged 0 stayed where the potentials put them, and those tagged 2 moved as one body. The undoped stacks' and crystalline oxides' values were calculated beforehand in the DFT code, with the same PAW files. A threshold shift is the vacuum step of a blank, which is the same stack with a layer of HfO₂, less this stack's.", "check_against_measurements": "This method missed its check: for six elements, differences between mean shifts were 0.32 V off, where 0.25 was allowed and predicting no change gives 0.44. That supports a large change's direction, and not its size. The other quantities are unchecked. No measured shift was compared for Tl.", "limits": "There is no silicon channel, gate metal or fixed charge, and the layer was put at the interface by hand. The potentials have no explicit long-range electrostatics. PET-MAD's energies favour large dipoles more than r²SCAN's do, so it probably exaggerates differences between layers. The slab's free faces can set its gap. The melt's height is fixed by an assumed volume for each oxide, which the added thickness mostly repeats.", "note": "This is one small glass. Its step scatters from glass to glass by 0.6 to 1.2 V, depending on the layer, so only the mean of many is a prediction. A state's shares are as the DFT code divides it among the atoms, and another division would give other shares.", "zero_of_the_shifts": "The blank only adds HfO₂ to HfO₂, which should shift nothing, yet its vacuum step lies 0.26 ± 0.05 V from that of the stack with no layer, for an unknown cause. So the zero of these shifts is unsure by about that much, and those from the blank were mostly more negative than the measured ones.", "threshold_shift_of_all_cells_V": {"mean": -0.825, "standard_error": 0.069, "cells": 127, "mean_from_the_stack_with_no_layer": -0.556}, "r2SCAN": {"vacuum_step_hafnia_less_silica_eV": -0.257, "slab_gap_eV": 3.692, "highest_filled_state_shares": {"Si": 0.0, "O": 0.95, "Hf": 0.05, "La": 0.0, "Tl": 0.0}, "lowest_empty_state_shares": {"Si": 0.01, "O": 0.33, "Hf": 0.09, "La": 0.1, "Tl": 0.48}, "threshold_shift_V": -1.116, "largest_force_left_eV_per_angstrom": 0.106, "dopants": {"La": {"effective_coordination_number": 5.16, "oxygen_bond_angstrom": 2.395, "share_of_its_oxygens_on_Si": 0.52, "share_of_its_oxygens_on_Hf": 0.43}, "Tl": {"effective_coordination_number": 3.17, "oxygen_bond_angstrom": 2.582, "share_of_its_oxygens_on_Si": 0.29, "share_of_its_oxygens_on_Hf": 0.86}}, "Si_O_Si_bridges": 42, "oxygens_on_one_Si": 12, "O_O_bonds": 0}, "structure_from_the_learned_potentials": {"cell_angstrom": [10.5, 10.5, 29.0], "elements": "Si Si Si O Si O Si O O O O Si Si Si Si O O Si O Si Si O O Si O Si O O Si O O Si O Si O Si Si O Si Si Si O O O O O O O O Si O O O O Si O O O O O O O O O O O O O O O O O O Hf Hf O O O O O O O O O Hf O O O O O O O O Hf O O O Hf O Hf O O Hf O Hf Hf Hf O O O Hf O O Hf Hf O O Hf O O Hf Hf O O O Hf Hf O O Hf Hf O Hf O O O O Hf Hf O O Hf O O La La O O O Tl O O O La La O La O Tl O La O", "tags": "101111000111011101011101101001101000010001110000010101001001000001010111211112112111222122212111221211221122222222112222112121111211212112121221111111111111111111", "positions_angstrom": [[8.97, 5.589, 13.178], [4.583, 10.281, 5.972], [4.532, 6.241, 10.364], [0.508, 0.9, 10.827], [8.512, 8.346, 11.666], [8.321, 3.974, 9.948], [7.96, 3.932, 8.358], [3.571, 0.845, 5.214], [2.392, 4.998, 7.476], [3.634, 5.929, 15.394], [5.764, 6.844, 9.509], [5.699, 7.887, 12.711], [2.43, 1.911, 5.731], [2.589, 4.666, 15.42], [4.84, 3.024, 10.385], [2.771, 0.626, 9.519], [4.439, 0.126, 7.575], [4.373, 2.026, 15.541], [9.932, 1.533, 7.23], [7.804, 3.357, 11.357], [9.401, 0.754, 11.091], [8.713, 5.781, 14.77], [4.771, 2.489, 8.753], [1.593, 10.237, 10.223], [4.794, 4.653, 10.564], [3.667, 1.329, 8.376], [3.145, 6.411, 9.591], [2.744, 3.464, 5.303], [8.448, 7.494, 6.529], [6.888, 8.418, 11.719], [5.668, 1.685, 16.454], [3.612, 7.319, 6.259], [1.288, 4.924, 16.324], [7.721, 10.218, 5.79], [0.664, 5.128, 5.61], [2.115, 6.365, 8.308], [6.062, 6.389, 7.998], [9.035, 9.904, 11.939], [2.249, 4.91, 5.851], [8.604, 1.15, 8.084], [9.87, 1.815, 5.626], [3.653, 2.481, 11.31], [0.685, 9.282, 9.239], [9.167, 7.903, 10.273], [9.361, 3.34, 5.289], [0.924, 1.578, 5.162], [7.606, 2.42, 7.899], [9.434, 7.773, 7.807], [8.337, 8.736, 5.488], [10.295, 7.918, 9.126], [4.711, 6.505, 7.137], [6.328, 2.703, 11.07], [7.852, 10.403, 7.403], [4.955, 9.082, 13.447], [9.651, 4.77, 6.033], [9.295, 4.494, 7.605], [0.717, 6.578, 9.087], [6.132, 10.405, 5.445], [3.072, 6.178, 5.203], [7.706, 4.551, 12.505], [4.128, 8.732, 5.673], [7.008, 7.414, 7.223], [8.808, 6.131, 5.698], [6.715, 4.896, 7.987], [2.352, 7.602, 7.269], [8.921, 7.165, 12.683], [8.712, 0.802, 5.047], [2.282, 9.48, 11.408], [2.51, 1.845, 7.358], [8.74, 0.742, 9.625], [4.657, 6.893, 11.852], [8.86, 2.146, 11.807], [8.688, 1.56, 23.88], [3.39, 6.862, 19.864], [8.407, 10.265, 19.78], [7.424, 6.855, 17.774], [4.571, 10.203, 18.268], [8.657, 3.311, 21.925], [1.827, 0.063, 18.211], [4.464, 5.061, 20.288], [1.003, 8.546, 23.953], [4.615, 8.592, 20.287], [4.469, 3.049, 18.427], [1.34, 8.496, 16.635], [4.812, 5.048, 22.409], [8.691, 8.553, 23.889], [8.655, 10.3, 21.933], [2.112, 5.346, 19.402], [5.932, 3.302, 22.113], [3.442, 1.553, 23.891], [8.66, 6.811, 21.924], [4.562, 1.434, 20.279], [0.687, 6.805, 22.124], [3.151, 3.308, 19.825], [2.202, 9.312, 14.235], [7.382, 5.109, 19.851], [3.443, 8.544, 23.88], [7.401, 6.802, 23.506], [2.096, 8.447, 19.694], [10.068, 5.057, 22.411], [4.948, 2.326, 14.034], [2.536, 4.38, 13.802], [7.396, 3.306, 23.506], [3.408, 6.782, 21.932], [8.593, 6.75, 19.703], [3.232, 10.314, 19.792], [10.068, 8.552, 22.422], [3.402, 10.305, 21.935], [3.403, 3.293, 21.926], [3.441, 5.04, 23.886], [10.068, 1.554, 22.418], [1.001, 1.555, 23.948], [0.998, 5.054, 23.944], [7.399, 10.304, 23.514], [5.923, 8.609, 18.389], [1.405, 1.544, 13.59], [0.68, 3.304, 22.127], [2.152, 10.3, 23.523], [6.252, 8.55, 23.937], [0.681, 10.302, 22.14], [8.39, 3.315, 19.787], [7.184, 6.705, 15.728], [6.247, 5.053, 23.935], [7.332, 8.437, 19.86], [8.688, 5.061, 23.876], [0.554, 4.876, 18.243], [5.84, 1.472, 18.569], [1.747, 3.14, 18.333], [7.291, 1.505, 20.068], [2.151, 6.796, 23.516], [0.569, 8.717, 18.419], [9.765, 3.224, 18.208], [4.811, 1.554, 22.415], [9.819, 8.597, 20.227], [6.249, 1.559, 23.938], [9.774, 1.547, 20.316], [7.104, 10.314, 18.144], [4.819, 8.548, 22.413], [0.618, 1.563, 18.842], [5.927, 10.303, 22.129], [5.978, 8.367, 16.253], [2.152, 3.3, 23.514], [5.933, 6.798, 22.115], [9.891, 4.983, 20.181], [3.445, 0.317, 12.873], [5.023, 4.648, 13.723], [4.445, 7.098, 18.163], [3.428, 0.718, 15.495], [10.158, 6.795, 18.285], [6.918, 10.4, 15.182], [9.821, 10.391, 18.229], [6.264, 5.021, 15.804], [10.263, 4.809, 12.714], [5.712, 4.947, 18.16], [1.315, 3.233, 12.231], [7.145, 3.082, 18.148], [3.514, 8.208, 15.734], [2.037, 1.537, 20.265], [8.247, 3.011, 15.958], [6.257, 6.862, 13.841], [1.164, 0.188, 15.464], [3.548, 3.405, 15.94]]}, "structure_after_r2SCAN": {"cell_angstrom": [10.5, 10.5, 29.0], "elements": "Si Si Si O Si O Si O O O O Si Si Si Si O O Si O Si Si O O Si O Si O O Si O O Si O Si O Si Si O Si Si Si O O O O O O O O Si O O O O Si O O O O O O O O O O O O O O O O O O Hf Hf O O O O O O O O O Hf O O O O O O O O Hf O O O Hf O Hf O O Hf O Hf Hf Hf O O O Hf O O Hf Hf O O Hf O O Hf Hf O O O Hf Hf O O Hf Hf O Hf O O O O Hf Hf O O Hf O O La La O O O Tl O O O La La O La O Tl O La O", "tags": "101111000111011101011101101001101000010001110000010101001001000001010111211112112111222122212111221211221122222222112222112121111211212112121221111111111111111111", "positions_angstrom": [[9.19, 5.441, 13.104], [4.583, 10.281, 5.972], [4.536, 6.203, 10.371], [0.532, 0.783, 10.838], [8.586, 8.204, 11.688], [8.377, 3.927, 9.926], [7.96, 3.932, 8.358], [3.571, 0.845, 5.214], [2.392, 4.998, 7.476], [3.88, 5.556, 15.326], [5.76, 6.827, 9.509], [5.82, 7.59, 12.803], [2.43, 1.911, 5.731], [2.935, 4.234, 15.488], [4.88, 2.985, 10.388], [2.759, 0.63, 9.504], [4.439, 0.126, 7.575], [4.623, 1.568, 15.563], [9.932, 1.533, 7.23], [7.901, 3.283, 11.331], [9.425, 0.642, 11.075], [9.005, 5.569, 14.705], [4.771, 2.489, 8.753], [1.643, 10.167, 10.216], [4.786, 4.607, 10.505], [3.667, 1.329, 8.376], [3.155, 6.417, 9.582], [2.744, 3.464, 5.303], [8.448, 7.494, 6.529], [6.974, 8.182, 11.802], [5.911, 1.008, 16.396], [3.612, 7.319, 6.259], [1.648, 4.373, 16.419], [7.721, 10.218, 5.79], [0.664, 5.128, 5.61], [2.115, 6.365, 8.308], [6.062, 6.389, 7.998], [9.048, 9.792, 11.909], [2.249, 4.91, 5.851], [8.604, 1.15, 8.084], [9.87, 1.815, 5.626], [3.766, 2.394, 11.364], [0.71, 9.227, 9.234], [9.175, 7.813, 10.256], [9.361, 3.34, 5.289], [0.924, 1.578, 5.162], [7.606, 2.42, 7.899], [9.434, 7.773, 7.807], [8.337, 8.736, 5.488], [10.303, 7.88, 9.123], [4.711, 6.505, 7.137], [6.381, 2.71, 11.078], [7.852, 10.403, 7.403], [5.172, 8.784, 13.639], [9.651, 4.77, 6.033], [9.295, 4.494, 7.605], [0.707, 6.533, 9.057], [6.132, 10.405, 5.445], [3.072, 6.178, 5.203], [7.879, 4.445, 12.486], [4.128, 8.732, 5.673], [7.008, 7.414, 7.223], [8.808, 6.131, 5.698], [6.715, 4.896, 7.987], [2.352, 7.602, 7.269], [9.12, 7.041, 12.67], [8.712, 0.802, 5.047], [2.397, 9.38, 11.332], [2.51, 1.845, 7.358], [8.772, 0.696, 9.605], [4.685, 6.802, 11.869], [8.894, 2.034, 11.789], [9.036, 0.816, 23.842], [3.74, 6.11, 19.832], [8.744, 9.556, 19.751], [7.684, 6.223, 17.728], [4.864, 9.465, 18.207], [9.006, 2.567, 21.887], [2.141, -0.682, 18.23], [4.832, 4.316, 20.234], [1.352, 7.802, 23.915], [4.958, 7.856, 20.247], [4.792, 2.311, 18.396], [1.522, 7.912, 16.517], [5.16, 4.305, 22.372], [9.04, 7.809, 23.851], [9.003, 9.556, 21.895], [2.445, 4.591, 19.463], [6.28, 2.558, 22.075], [3.79, 0.809, 23.854], [9.009, 6.067, 21.886], [4.911, 0.674, 20.237], [1.036, 6.061, 22.086], [3.493, 2.598, 19.799], [2.445, 8.923, 14.191], [7.735, 4.392, 19.744], [3.792, 7.8, 23.842], [7.75, 6.058, 23.468], [2.45, 7.67, 19.569], [10.416, 4.313, 22.373], [5.162, 1.836, 14.032], [2.766, 3.833, 13.912], [7.745, 2.562, 23.468], [3.757, 6.038, 21.894], [8.918, 6.048, 19.672], [3.56, 9.572, 19.76], [10.416, 7.808, 22.384], [3.751, 9.562, 21.897], [3.752, 2.549, 21.888], [3.79, 4.296, 23.848], [10.417, 0.81, 22.38], [1.349, 0.811, 23.91], [1.347, 4.31, 23.906], [7.748, 9.56, 23.476], [6.243, 7.875, 18.402], [1.454, 1.086, 13.575], [1.028, 2.56, 22.089], [2.501, 9.556, 23.485], [6.601, 7.806, 23.899], [1.03, 9.558, 22.102], [8.716, 2.586, 19.741], [7.396, 6.199, 15.686], [6.595, 4.309, 23.897], [7.677, 7.724, 19.858], [9.037, 4.317, 23.838], [0.88, 4.163, 18.302], [6.154, 0.744, 18.534], [2.08, 2.428, 18.319], [7.617, 0.793, 20.03], [2.5, 6.052, 23.478], [0.876, 8.016, 18.358], [10.099, 2.51, 18.177], [5.16, 0.81, 22.377], [10.167, 7.89, 20.184], [6.598, 0.815, 23.901], [10.108, 0.816, 20.283], [7.416, 9.591, 18.124], [5.168, 7.804, 22.375], [0.972, 0.846, 18.836], [6.275, 9.559, 22.091], [6.235, 7.829, 16.257], [2.5, 2.556, 23.476], [6.282, 6.054, 22.077], [10.227, 4.25, 20.166], [3.62, 0.004, 12.949], [5.241, 4.16, 13.689], [4.792, 6.341, 18.135], [3.471, 0.445, 15.528], [10.477, 6.077, 18.275], [7.314, 9.807, 15.333], [10.133, 9.693, 18.189], [6.599, 4.44, 15.671], [10.451, 4.663, 12.56], [6.038, 4.215, 18.055], [1.405, 2.909, 12.34], [7.478, 2.335, 18.08], [3.769, 7.838, 15.755], [2.384, 0.814, 20.247], [8.543, 2.493, 15.908], [6.391, 6.455, 13.812], [1.2, -0.367, 15.368], [4.065, 3.09, 15.99]]}, "run_times": ["melt and quench of 2 cells with the learned potential PET-MAD, 64 runs (162 atoms): 4,202 to 8,250 s each on 4 vCPUs (AMD EPYC).", "r²SCAN relaxation, 127 runs (162 atoms): 141 to 1,299 s each on 16 vCPUs (AMD EPYC, Intel Xeon).", "HSE06 single point, 4 runs (162 atoms): 503 to 770 s each on 16 vCPUs (AMD EPYC, Intel Xeon)."]}